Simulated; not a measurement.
{"formula": "NbP", "space_group": "I4_1md", "property": "a calculation that gave no result", "of": {"calculation": "a search for hops corrected by DFT", "settings": {"ion": "Nb", "by": "interstitial", "directions": 1}}, "method": {"name": "a search for hops corrected by DFT, for the crystal as relaxed in r²SCAN", "program": "UPET 0.3.1, and the DFT code"}, "caution": "The crystal's structure or ground state is in some doubt; see the notes after the results.", "structure": {"cell": {"a": 3.34, "c": 11.448}, "sites": [["Nb", "4a", 0, 0, 0], ["P", "4a", 0, 0, 0.4171]], "relaxed_in": "r²SCAN", "starting_structure": "a calculated one from the Materials Project"}, "ground_state": {"method": "r²SCAN", "program": "dft", "energy_above_hull_meV_per_atom": 0, "magnetic_order": "none"}, "notes_on_the_results": {"notes": ["No barrier is given for interstitial Nb, since DFT didn't settle the saddle in 10 steps from the learned potential's structure. The search ran in the learned potential PET-OMat, in a supercell of 64 atoms that repeats every 9.4 Å, with the crystal's lattice held. The interstitial is neutral, since the crystal is a metal. As the potential relaxes it in this supercell, without DFT, the interstitial can rest in several forms. The lowest turned up only along one of the paths, and is at (0.28, 0.00, 0.38), with 3 P at 2.45 to 2.60 Å and 4 Nb at 2.55 to 2.64 Å (1 atom of P has moved 1.7 Å). Form A, which is 1.02 eV higher, is at (0.50, 0.00, 0.35), with 3 P at 2.30 to 2.38 Å and 6 Nb at 2.55 to 2.72 Å. Energies are counted from the interstitial's lowest form, and the potential's values, in the same supercell, are in brackets. Those, and the lengths of the hops, come from structures that the potential relaxed and DFT didn't. The hops calculated in r²SCAN are one of 3.30 Å along ⟨201⟩, with its saddle at 1.29 eV (1.34); one in which 2 atoms move together, by 4.12 and 2.39 Å, at 2.34 eV (2.94). DFT's steps broke off before they had settled the saddle at 2.34 eV, so that energy is only the last step's, and is no result. The potential's own energies, on structures that it relaxed and DFT didn't, give 1.34 eV in this supercell. DFT has no energy for the saddle that limits the path, and each figure that it has comes from a run that broke down, so it is no result. Within one search, any second potential only recalculates the energies, with no atom moved, and its figures aren't given here.", "The remaining notes are on the crystal's structure and ground state.", "The ground state's bands, in r²SCAN, touch or overlap only slightly, and that functional can close a real gap."]}, "run_times": {"this_calculation": ["The learned potential PET-MAD, relaxations and nudged elastic bands for an interstitial's hops (65 atoms, at least 22 paths, minima and saddles relaxed again with 257 atoms): 31 min on 16 vCPUs (Intel Xeon).", "The learned potential PET-OMat, relaxations and nudged elastic bands for an interstitial's hops (65 atoms, at least 8 paths, minima and saddles relaxed again with 257 atoms): 16 min on 16 vCPUs (AMD EPYC).", "The learned potential PET-OMat, finite-difference Hessian to precondition DFT's steps, 3 runs (65 atoms): 23 to 43 s each on 4 vCPUs, summing to 1.8 min.", "r²SCAN single point, 19 runs (65 atoms, 54 k-points): 95 s to 3.9 min each on 16 vCPUs, summing to 49 min.", "Together these used 26 vCPU-hours."]}}